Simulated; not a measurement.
{"formula": "La2Pt4ZnAl3", "space_group": "P-4m2", "property": "electric field gradients and quadrupole couplings", "method": {"name": "r²SCAN", "program": "dft", "known_error": "These runs use's own PAW data, which differ from the ground state's."}, "notes": ["The gradients are for atoms at rest. Vzz is the tensor's principal value of largest size. A coupling is the size of eQVzz/h, for the isotope's tabulated quadrupole moment Q (Stone, IAEA, INDC(NDS)-0833, 2021). A site's number counts its element's sites in the structure's order.", "Spin–orbit coupling is left out, which can move the gradients at and beside Pt. In our tests it moved some heavy elements' by next to nothing, and Bi's in Bi₂Se₃ by over half.", "At La, Zn, Al1 and Al2, a coarser mesh of k-points may change the gradient by up to a quarter, or by 0.04 × 10²¹ V/m² where it is small."], "caution": "Some of these results are doubtful; see the notes after them.", "structure": {"cell": {"a": 4.368, "c": 10.216}, "sites": [["La", "2g", 0, 0.5, 0.2508], ["Pt", "1a", 0, 0, 0], ["Pt", "1b", 0.5, 0.5, 0], ["Pt", "2g", 0, 0.5, 0.6335], ["Zn", "1c", 0.5, 0.5, 0.5], ["Al", "1d", 0, 0, 0.5], ["Al", "2g", 0, 0.5, 0.8782]], "relaxed_in": "r²SCAN", "starting_structure": "a calculated one from the Alexandria database"}, "values": {"sites": {"La": {"Vzz_1e21_V_per_m2": -5.22, "asymmetry": 0.55, "isotope": "139La", "quadrupole_coupling_size_MHz": 26.0, "highest_NQR_line_MHz": 5.4}, "Pt1": {"Vzz_1e21_V_per_m2": 9.94, "asymmetry": 0.0, "Vzz_axis": "along c"}, "Pt2": {"Vzz_1e21_V_per_m2": 9.41, "asymmetry": 0.0, "Vzz_axis": "along c"}, "Pt3": {"Vzz_1e21_V_per_m2": 14.3, "asymmetry": 0.1, "Vzz_axis": "at right angles to c"}, "Zn": {"Vzz_1e21_V_per_m2": 3.12, "asymmetry": 0.0, "isotope": "67Zn", "quadrupole_coupling_size_MHz": 9.19, "highest_NQR_line_MHz": 2.76}, "Al1": {"Vzz_1e21_V_per_m2": -0.77, "asymmetry": 0.0, "isotope": "27Al", "quadrupole_coupling_size_MHz": 2.72, "highest_NQR_line_MHz": 0.816}, "Al2": {"Vzz_1e21_V_per_m2": -0.9, "asymmetry": 0.15, "isotope": "27Al", "quadrupole_coupling_size_MHz": 3.2, "highest_NQR_line_MHz": 0.957}}}, "ground_state": {"method": "r²SCAN", "program": "dft", "energy_above_hull_meV_per_atom": 15, "magnetic_order": "none"}, "notes_on_the_results": {"notes": ["At Pt1, a coarser mesh of k-points changes the gradient by 10%.", "At Pt2, a coarser mesh of k-points changes the gradient by 10%.", "By Löwdin's projections in the DFT code, Pt1's d orbitals hold 9.05 electrons, and dxy + dx²−y² − (dxz + dyz)/2 − dz² is −0.04, with z along the axis of Vzz; Pt2's d orbitals hold 9.06 electrons, and dxy + dx²−y² − (dxz + dyz)/2 − dz² is −0.03, with z along the axis of Vzz; Pt3's d orbitals hold 9.12 electrons, and dxy + dx²−y² − (dxz + dyz)/2 − dz² is −0.05, with z along the axis of Vzz. These counts move charge from anions to cations, so they compare only between sites with like neighbours, and to about 0.03 electron. A positive imbalance makes Vzz more positive, but uneven p orbitals, which aren't counted, often outweigh it.", "The gradient at Pt1, Pt2 and Pt3 is what is left of large parts that cancel.", "We haven't compared a gradient at Pt1, Pt2 and Pt3 with measurement, so the known error doesn't cover it."]}, "run_times": {"this_property": ["r²SCAN single point with electric field gradients (10 atoms, 2,028 k-points): 87 s on 4 vCPUs (Intel Xeon).", "r²SCAN single point with electric field gradients on a coarser k-mesh as a check (10 atoms, 968 k-points): 33 s on 4 vCPUs (Intel Xeon).", "r²SCAN single point (10 atoms, 432 k-points): 29 s on 4 vCPUs (AMD EPYC).", "Together these used 9.9 vCPU-minutes."]}}